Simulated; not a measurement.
{"formula": "Sc2MgRh", "space_group": "P4/mmm", "property": "relaxed structure and formation energy", "method": {"name": "r²SCAN", "program": "dft", "known_error": "On alloys and other crystals with few anions or none in our tests, it missed measured formation enthalpies by 0.05 eV per atom and volumes by 1.5% on average. Its competing phases and elements may have used one too. Put on one zero, their energies agreed within 0.13 meV per atom in nine of ten, but about one magnetic run in fifty ended in another state."}, "notes": ["A learned potential took the relaxation's first steps, and DFT finished it. No distortion of lower symmetry was looked for, except any that an order of spins or orbitals brings, so the crystal may be unstable against one.", "The hull is built from a list of measured and predicted phases of these elements, in the same method. Most of those were relaxed by a learned potential and then loosely by DFT, which in a few left the potential's cell as it was.", "In our tests the cohesive energies of 22 transition metals missed by 0.4 eV per atom on average, and a compound carries its elements' errors in proportion.", "The states at the Fermi level are averaged over about 0.1 eV.", "The formation energy is relative to hcp Sc (ferromagnetic in r²SCAN, unlike the real metal; the moments lower it by about 40 meV per atom), hcp Mg and fcc Rh.", "Our list of phases has no other structure of this formula, so none was compared."], "values": {"formation_energy_eV_per_atom": -0.549, "energy_above_hull_meV_per_atom": 10, "cohesive_energy_eV_per_atom": 4.35, "band_gap_eV": 0.0, "states_at_fermi_level_per_eV_per_atom": 0.68, "unenhanced_sommerfeld_coefficient_mJ_per_K2_per_mol_of_atoms": 1.59, "density_g_per_cm3": 4.51, "volume_Å3_per_atom": 20.0, "magnetic_order": "none", "dimensions_of_bonding": 3, "is_polar": false, "nearest_neighbours_Å": {"Sc–Rh": 2.79, "Sc–Mg": 3.18}, "neighbours": {"Sc": "4 Rh at 2.79 Å, 5 Sc (1 at 3.10 and 4 at 3.27 Å) and 4 Mg at 3.18 Å", "Mg": "8 Sc at 3.18 Å and 4 Mg at 3.27 Å", "Rh": "8 Sc at 2.79 Å [cube]"}, "shortest_distances_of_other_pairs_Å": {"Rh–Rh": 3.27, "Mg–Rh": 3.73}, "lowest_mixture_of_other_formulas": [{"formula": "Sc11Rh4", "space_group": "Fm-3m", "share_of_atoms": 0.357, "formation_energy_eV_per_atom": -0.601, "structure_is_by_analogy": true}, {"formula": "ScMg3", "space_group": "P6_3/mmc", "share_of_atoms": 0.333, "formation_energy_eV_per_atom": -0.033, "structure_is_from": "the Materials Project"}, {"formula": "ScRh", "space_group": "Pm-3m", "share_of_atoms": 0.309, "formation_energy_eV_per_atom": -1.075, "structure_is_from": "the Materials Project"}], "energy_above_that_mixture_meV_per_atom": 10}, "structure": {"cell": {"a": 3.274, "c": 7.463}, "sites": [["Sc", "2g", 0, 0, 0.2922], ["Mg", "1c", 0.5, 0.5, 0], ["Rh", "1d", 0.5, 0.5, 0.5]], "relaxed_in": "r²SCAN", "before_relaxation": {"source": "a calculated one from the Alexandria database", "space_group": "Pmmm", "cell": {"a": 3.239, "b": 3.344, "c": 7.409}, "sites": [["Sc", "2q", 0, 0, 0.2895], ["Mg", "1f", 0.5, 0.5, 0], ["Rh", "1h", 0.5, 0.5, 0.5]]}}, "notes_on_the_results": {"notes": ["The crystal's relaxation began in space group Pmmm with 4 atoms in the primitive cell, and ended within 0.03 Å of the higher symmetry of space group P4/mmm.", "The relaxed crystal is itself among the listed phases, one from Alexandria.", "No lower state came from starting with parallel or opposed spins."]}, "run_times": {"relaxation_and_ground_state": ["The learned potential PET-MAD, first guess at the structure, which DFT may not use (4 atoms): 15 s on 4 vCPUs (AMD EPYC).", "r²SCAN single point, 11 runs: from 7 s (4 atoms, 147 k-points, spin-polarised) to 21 s (8 atoms, 256 k-points, spin-polarised, light settings) on 4 vCPUs (AMD EPYC), summing to 2.1 min.", "r²SCAN relaxation (4 atoms, 486 k-points, 9 steps): 25 s on 4 vCPUs (AMD EPYC).", "r²SCAN relaxation (4 atoms, 2,700 k-points, 6 steps): 16 s on 16 vCPUs (AMD EPYC).", "r²SCAN single point with band energies (4 atoms, 576 k-points, bands at 228 k-points): 13 s on 4 vCPUs (AMD EPYC).", "Together these used 16 vCPU-minutes."]}}